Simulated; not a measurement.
{"formula": "Ba2AsSe3Br", "space_group": "Pnma", "property": "doping limits", "method": {"name": "r²SCAN+rVV10 supercells of the charged native defects, at one k-point, corrected for their size, and set against HSE06's band edges", "program": "VASP 6.6.1, with our DFT code for the band edges and the permittivity, and pydefect 0.10.1 for the correction", "known_error": "Where two crystals' limits differed by 0.75 eV or more, the one with the lower value had reached the higher measured carrier density in 26 of 26 p-type pairs, mostly against three oxides, and 36 of 47 n-type ones, and in wide gaps the limits can be too hopeful by 0.7 eV or more."}, "notes": ["A limit is the Fermi level at which the first of these native defects costs nothing, and says nothing of whether a dopant dissolves or is shallow. The growth may be as rich in Br as the element is at 0 K, and isn't limited by the hot gas.", "The remaining notes are on the crystal's structure and ground state.", "The gap in r²SCAN+rVV10 is typically 20 to 30% too narrow, by our tests."], "caution": "Some of these results are doubtful; see the notes after them.", "structure": {"cell": {"a": 12.281, "b": 7.091, "c": 9.993}, "sites": [["Ba", "4c", 0.1291, 0.25, 0.1421], ["Ba", "4c", 0.1592, 0.25, 0.6901], ["As", "4c", 0.4117, 0.25, 0.9715], ["Se", "4c", 0.395, 0.25, 0.2089], ["Se", "8d", 0.209, 0.0017, 0.4175], ["Br", "4c", 0.4479, 0.25, 0.6081]], "relaxed_in": "r²SCAN+rVV10", "starting_structure": "a calculated one from the Open Quantum Materials Database"}, "values": {"host_band_gap_eV": 2.59, "p_type_limit_above_valence_band_eV": null, "n_type_limit_below_conduction_band_eV": 1.24, "growth_for_these_limits": "the best for each doping"}, "ground_state": {"method": "r²SCAN+rVV10", "program": "our DFT code", "energy_above_hull_meV_per_atom": 0, "magnetic_order": "none"}, "notes_on_the_results": {"notes": ["The limits are from vacancies of Ba, As, Se and Br; the vacancy of a whole AsSe₃ ion; interstitial Ba, As, Se and Br; the antisites Br on Se, Br on Ba, Br on As, Se on Ba, Se on As, Ba on Br, Ba on Se, As on Br, As on Ba, Se on Br, Ba on As and As on Se. Net charges are in brackets, with any spin. With its electrons paired, each is taken at its usual charges, or, if it has none, at growing charges of both signs, up to one that is too great for it, and beyond 4 only as far as its ions' full charges lead. Unpaired electrons are tried where one of those states has a level for them. A listed state needn't be the defect's stable one anywhere in the gap, and at a high charge may include carriers that the host traps beside it. No molecular ion was calculated as an interstitial. The supercell has 56 atoms, and its images lie 12.3 Å apart. There, at one mean-value k-point, away from Γ, VASP relaxed 134 defect structures with PBEsol, and then, with r²SCAN+rVV10, each defect's best at each charge that it held. A relaxation stops, often at its first step in the second functional, once it is predicted to gain under 4 meV more in the first or 8 meV in the second, and that gain is counted. One that runs out of steps may have up to 50 meV left. The size correction (after Kumagai and Oba) uses a static permittivity of 9 to 25 by axis.", "Aligned by the mean electrostatic potential, HSE06's valence-band top lies 0.31 eV below r²SCAN+rVV10's, and its conduction-band bottom 0.24 eV above r²SCAN+rVV10's, whose gap is 2.04 eV with the supercell's settings. The chemical potentials are bounded by the crystal's competing phases, calculated in our DFT code with r²SCAN+rVV10 at 0 K. Any lower form of its own formula is ignored.", "p-type limit: not settled, since the whole cell rearranged around one form of interstitial As (3+), Se on Ba (3+), one form of Ba on Se (4+) and As on Br (4+), which might pin first. The structures that did settle put it at −0.05 eV or more, counted from the valence-band top into the gap. Only with the Fermi level at that value would the Se vacancy (2+) and Se on As (+) cost nothing. This is with chemical potentials, counted from the elements at 0 K, of −4.80 eV for Ba, −0.35 eV for As, −0.14 eV for Se and −1.44 eV for Br, in equilibrium with solid BaBr₂ from the Materials Project and solid Ba₂As₂Se₅ from the Materials Project.", "In that growth, with the Fermi level at the valence-band top, the formation energies, in the order in which the donors would pin it, are 0.10 eV for the Se vacancy (2+), 0.05 eV for Se on As (+), 0.63 eV for As on Ba (3+), 0.29 eV for Br on Se (+), 1.46 eV for Se on Ba (4+), 0.50 eV for As on Ba (+), 1.50 eV for interstitial As (3+), 0.52 eV for the Br vacancy (+), 1.26 eV for Se on Ba (2+), 2.01 eV for the AsSe₃ vacancy (3+), 0.72 eV for the Se vacancy (+, spin 1/2), 2.88 eV for Ba on Se (4+), 1.62 eV for interstitial As (2+, spin 1/2), 2.59 eV for Ba on Br (3+), 2.64 eV for Ba on Se (3+, spin 1/2), 1.91 eV for As on Br (2+), 2.24 eV for Br on As (2+), 1.16 eV for interstitial Br (+), 2.47 eV for Ba on Se (2+), 1.47 eV for Se on Ba (+, spin 1/2), 1.96 eV for interstitial As (+), 3.98 eV for Ba on Br (2+, spin 1/2) and 2.41 eV for As on Br (+, spin 1/2). Where a defect costs more at a greater charge, by these energies it never takes that charge with the Fermi level in the gap. For interstitial Ba (2+), a lower form of Br on As (2+), Br on As (+) and Ba on Br (+) there is only a rough estimate from PBEsol, by which each would pin the Fermi level later. Around the Se vacancy (2+), one Se atom nearby moves 1.2 Å towards the site, and then has 2 As at 2.45 to 2.54 Å and 2 Ba at 3.35 to 3.46 Å.", "n-type limit: 1.24 eV, counted from the conduction-band bottom into the gap. With the Fermi level there, Se on Br (−) costs nothing. This is in the growth that favours n-type doping most, with chemical potentials, counted from the elements at 0 K, of −4.27 eV for Ba, 0.00 eV for As, −0.52 eV for Se and −1.70 eV for Br, in equilibrium with elemental As, solid BaBr₂ from the Materials Project and solid BaSe from the Materials Project.", "In that growth, with the Fermi level at the conduction-band bottom, the formation energies, in the order in which the acceptors would pin it, are −1.24 eV for Se on Br (−), −1.67 eV for the Ba vacancy (2−), −1.78 eV for the As vacancy (3−), −1.63 eV for Br on Ba (3−), −0.84 eV for the As vacancy (2−, spin 1/2), −1.23 eV for Se on Ba (4−), −0.49 eV for Se on Ba (2−), −0.66 eV for Se on Ba (3−, spin 1/2), −0.33 eV for interstitial Se (2−), −0.42 eV for Br on As (4−), −0.18 eV for As on Br (2−), 0.08 eV for Br on Ba (2−, spin 1/2), 0.06 eV for interstitial Br (−), 0.09 eV for As on Se (−), 0.28 eV for Br on As (3−, spin 1/2), 1.00 eV for Br on As (2−), 0.55 eV for interstitial Se (−, spin 1/2), 1.02 eV for Se on Ba (−, spin 1/2), 1.04 eV for As on Br (−, spin 1/2), 1.66 eV for Br on Ba (−), 1.68 eV for Ba on As (−) and 2.12 eV for Br on As (−, spin 1/2). For a lower form of Se on Ba (4−), Ba on Br (−), Ba on Br (3−), Ba on Se (2−) and Ba on Se (4−) there is only a rough estimate from PBEsol, by which each would pin the Fermi level later. Se on Br (−) has 5 Ba at 3.22 to 3.42 Å, 1 As at 3.52 Å and 2 Se at 3.96 Å, where Br had 5 Ba at 3.29 to 3.69 Å, 1 As at 3.66 Å and 2 Se at 3.92 Å.", "HSE06 often falls short in a gap this wide. DD-RSH-CAM, a hybrid whose exact exchange follows the crystal's screening in r²SCAN, puts the band edges 3.2 eV apart, by our DFT code and without spin–orbit coupling. With its edges in place of HSE06's, the same defects would give an n-type limit of 1.55 eV. In our tests on four oxides and nitrides, published n-type limits lay within about 0.2 eV of DD-RSH-CAM's, and three p-type ones between the two hybrids'.", "Interstitial As (5+), interstitial As (4+), Br on Ba (+), Br on As (4+), Br on As (3+), As on Ba (2+) and the Ba vacancy (−) are left out, since each doesn't hold that charge here, and takes electrons from the valence band or from distant atoms. The Br vacancy (−), the Se vacancy (2−), the Se vacancy (−), As on Br (4−) and As on Br (3−) are left out, since each doesn't hold that charge here, and gives electrons to the conduction band or to distant atoms. Whether a defect holds a charge was tested only in PBEsol or r²SCAN, so a state that is left out might be held with the Fermi level between r²SCAN's band edge and HSE06's. A hole or an electron in a wide orbital that is made of a band's own states is taken to move with that band's edge from r²SCAN to HSE06. The formation energies above include that change, which is 0.31 eV for Ba on Se (3+, spin 1/2)."]}, "run_times": {"this_property": ["Our DFT code, r²SCAN single point (28 atoms, 12 k-points): 19 s on 4 vCPUs (Intel Xeon).", "Our DFT code, r²SCAN single point (28 atoms, 54 k-points): 11 s on 16 vCPUs (AMD EPYC).", "Our DFT code, r²SCAN single point with band energies, 3 runs (28 atoms): from 14 s (24 k-points, bands at 4 k-points) to 52 s (12 k-points, bands at 49 k-points) on 16 vCPUs (Intel Xeon), summing to 99 s.", "Our DFT code, HSE06 single point with band energies (28 atoms, 12 k-points, bands at 3 k-points): 6.1 min on 32 vCPUs (Intel Xeon).", "Our DFT code, r²SCAN DFPT Γ-point phonons, permittivity and Born charges with their ground state (28 atoms, 24 k-points, 72-point k-mesh for the density and further k-points of its own for the field's response): 9.6 min on 16 vCPUs (Intel Xeon).", "Our DFT code, r²SCAN DFPT Γ-point phonons with their ground state (28 atoms, 72 k-points): 7.7 min on 16 vCPUs (Intel Xeon).", "pydefect, finite-size charge corrections, 179 runs: 2 to 5 s each on 4 vCPUs, summing to 7.3 min.", "Our DFT code, r²SCAN DFPT permittivity and Born charges with their ground state (28 atoms, 24 k-points, 72-point k-mesh for the density and further k-points of its own for the field's response): 7.6 min on 16 vCPUs (Intel Xeon).", "Our DFT code, RPA@r²SCAN dielectric matrix at one q-point with its ground state (28 atoms, 2 k-points, 3,630 empty bands, 100 eV screening cutoff): 11 min on 16 vCPUs (Intel Xeon).", "Our DFT code, DD-RSH-CAM single point (28 atoms, 12 k-points): 4.9 min on 32 vCPUs (Intel Xeon).", "Our DFT code, DD-RSH-CAM's screened stand-in single point with band energies (28 atoms, 12 k-points, bands at 3 k-points): 5.9 min on 32 vCPUs (Intel Xeon).", "Its runs, timed or not, include those on the perfect crystal, and any on an element, but not those behind its hull of competing phases."]}}